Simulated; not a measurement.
{"formula": "BaSrPdAl", "space_group": "R3m", "property": "Bader charges", "method": {"name": "r²SCAN+rVV10, with Bader's analysis of the density", "program": "our DFT code", "known_error": "In our tests on over 100 crystals, our DFT code's and VASP's mean charges of an element differed by 0.01 e in the median, and by about 0.3 e at most, in perchlorates, where our DFT code's match a calculation with all the electrons."}, "notes": ["A Bader charge is not an oxidation state: in a salt it's usually smaller, and in an alloy it also counts how the atoms share the space.", "Our own script averages the atoms' charges, and gives any maximum of the density on a bond between two like atoms of a non-metal or metalloid to those atoms.", "Electrons between the atoms, as in an electride, count as an atom's unless the density has a maximum there."], "caution": "The crystal's structure or ground state is in some doubt; see the notes after the results.", "values": {"mean_charges_e": {"Ba": 0.86, "Sr": 0.87, "Pd": -2.27, "Al": 0.53}, "mean_basin_volumes_Å3": {"Ba": 43.2, "Sr": 40.0, "Pd": 38.5, "Al": 22.2}}, "structure": {"cell": {"a": 4.41, "c": 25.624}, "sites": [["Ba", "3a", 0, 0, 0], ["Sr", "3a", 0, 0, 0.1744], ["Pd", "3a", 0, 0, 0.7581], ["Al", "3a", 0, 0, 0.4239]], "relaxed_in": "r²SCAN+rVV10", "starting_structure": "a calculated one from the Alexandria database"}, "ground_state": {"method": "r²SCAN+rVV10", "program": "our DFT code", "energy_above_hull_meV_per_atom": 52, "magnetic_order": "ferromagnetic", "kind_of_order_is_decided_in_this_method": false}, "notes_on_the_results": {"notes": ["The remaining notes are on the crystal's structure and ground state.", "The magnetic order is undecided, since no order with opposed spins was tried. DFT often gives a metal weak moments that the real one lacks, so this one's may not be real."]}, "run_times": {"this_property": ["Our DFT code, r²SCAN+rVV10 single point with Bader charges (4 atoms, 1,728 k-points, spin-polarised): 1.7 min on 16 vCPUs (AMD EPYC)."]}}